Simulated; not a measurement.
{"formula": "Sc6Ir7Al16", "space_group": "Fm-3m", "property": "Mössbauer parameters", "of": {"nucleus": "193Ir"}, "method": {"name": "r²SCAN", "program": "dft", "known_error": "These runs use the DFT code's usual PAW data, as the ground state did."}, "notes": ["The hyperfine field rests on the calculated magnetic order, leaves out its orbital and dipolar parts, which can be as large, and isn't given as a value. It has hardly been tested at this nucleus, and may be several times off.", "Spin–orbit coupling is left out, which can move the gradients at and beside Ir. In our tests it moved some heavy elements' by next to nothing, and Bi's in Bi₂Se₃ by over half.", "The gradients are those of the magnetic state, whose order, uneven filling of the orbitals or slight distortion can give a site a gradient or an asymmetry that the structure's symmetry forbids."], "caution": "Some of these results are doubtful; see the notes after them.", "values": {"sites": {"Ir1": {"isomer_shift_mm_per_s": 0.59, "quadrupole_splitting_mm_per_s": 0, "contact_hyperfine_field_T": null}, "Ir2": {"isomer_shift_mm_per_s": 0.74, "quadrupole_splitting_mm_per_s": 1.0, "Vzz_1e21_V_per_m2": 6.49, "asymmetry": 0.08, "Vzz_axis": "along ⟨110⟩", "contact_hyperfine_field_T": null}}, "mean_isomer_shift_mm_per_s": 0.71}, "structure": {"cell": {"a": 12.308}, "sites": [["Sc", "24e", 0.2921, 0, 0], ["Ir", "4a", 0, 0, 0], ["Ir", "24d", 0, 0.25, 0.25], ["Al", "32f", 0.12, 0.12, 0.12], ["Al", "32f", 0.3332, 0.3332, 0.3332]], "relaxed_in": "r²SCAN", "starting_structure": "a calculated one from the Materials Project"}, "ground_state": {"method": "r²SCAN", "program": "dft", "energy_above_hull_meV_per_atom": 6, "magnetic_order": "ferromagnetic", "kind_of_order_is_decided_in_this_method": false}, "notes_on_the_results": {"notes": ["The parameters are for atoms at rest. Velocities are for the γ ray of 73 keV. The splitting has the sign of eQVzz, for the ground level's tabulated quadrupole moment Q of +751 mb (Stone, IAEA, INDC(NDS)-0833, 2021). A site's number counts its element's sites in the structure's order.", "At Ir1 the calculation gives a contact hyperfine field of −2.1 T, counted as positive along the crystal's net spin moment.", "At Ir2, a coarser mesh of k-points changes the quadrupole splitting by 0.06 mm/s.", "At Ir2 the calculation gives a contact hyperfine field of −2.3 T, counted as positive along the crystal's net spin moment.", "By Löwdin's projections in the DFT code, Ir1's d orbitals hold 8.27 electrons; Ir2's d orbitals hold 8.16 electrons, and dxy + dx²−y² − (dxz + dyz)/2 − dz² is +0.03, with z along the axis of Vzz. These counts move charge from anions to cations, so they compare only between sites with like neighbours, and to about 0.03 electron. A positive imbalance makes Vzz more positive, but uneven p orbitals, which aren't counted, often outweigh it.", "The isomer shift is against Ir metal, from the density at the nucleus by a straight line that is fitted to the measured shifts of 7 sites. So few sites make the known error itself unsure, and five of them are complex ions, which we calculated in salts of our own choice.", "The remaining notes are on the crystal's structure and ground state.", "The magnetic order is undecided, since the lowest states are too close to rank with confidence. DFT often gives a metal weak moments that the real one lacks, so this one's may not be real."]}, "run_times": {"this_property": ["r²SCAN single point with electric field gradients (29 atoms, 6×6×6 k-mesh, spin-polarised): 2.1 min on 4 vCPUs (Intel Xeon).", "r²SCAN single point with electric field gradients on a coarser k-mesh as a check (29 atoms, 5×5×5 k-mesh, spin-polarised): 80 s on 4 vCPUs (Intel Xeon).", "r²SCAN single point (29 atoms, 6×6×6 k-mesh, spin-polarised): 43 s on 16 vCPUs (AMD EPYC).", "Together these used 25 vCPU-minutes."]}}